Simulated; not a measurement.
{"formula": "NaSr3IrO6", "space_group": "R-3c", "property": "Bader charges", "method": {"name": "r²SCAN, with Bader's analysis of the density", "program": "our DFT code", "known_error": "In our tests on over 100 crystals, our DFT code's and VASP's mean charges of an element differed by 0.01 e in the median, and by about 0.3 e at most, in perchlorates, where our DFT code's match a calculation with all the electrons."}, "notes": ["Sites are numbered by element in the order of the structure's list, and are given only where an element's atoms differ by 0.05 e or more.", "A range is over the atoms of one site, which the magnetic order or its distortion makes unlike.", "A Bader charge is not an oxidation state: in a salt it's usually smaller, and in an alloy it also counts how the atoms share the space.", "Our own script averages the atoms' charges, and gives any maximum of the density on a bond between two like atoms of a non-metal or metalloid to those atoms.", "The values leave out spin–orbit coupling.", "The remaining notes are on the crystal's structure and ground state.", "The magnetic orders were compared without spin–orbit coupling, which is strong on Ir, and can change which is lowest.", "r²SCAN can choose the wrong magnetic order, or give one to a crystal that really has none."], "caution": "The crystal's structure or ground state is in some doubt; see the notes after the results.", "structure": {"cell": {"a": 9.638, "c": 11.53}, "sites": [["Na", "6a", 0, 0, 0.25], ["Sr", "18e", 0.3581, 0, 0.25], ["Ir", "6b", 0, 0, 0], ["O", "36f", 0.0228, 0.1783, 0.3998]], "relaxed_in": "r²SCAN", "starting_structure": "a measured one from the Crystallography Open Database"}, "values": {"mean_charges_e": {"Na": 0.86, "Sr": 1.59, "Ir": 1.91, "O": -1.26}, "charges_of_unlike_sites_e": {"O": {"from": -1.28, "to": -1.22}}, "mean_basin_volumes_Å3": {"Na": 7.9, "Sr": 16.4, "Ir": 11.0, "O": 14.4}}, "ground_state": {"method": "r²SCAN", "program": "our DFT code", "energy_above_hull_meV_per_atom": 0, "magnetic_order": "antiferromagnetic", "kind_of_order_is_decided_in_this_method": false}, "notes_on_the_results": {"notes": ["The remaining notes are on the crystal's structure and ground state.", "In its magnetic order, a distortion strains the crystal by up to 1.0% and shifts atoms by up to 0.05 Å, which is averaged out in the structure that is given.", "The ground state's band edges weren't searched for again with spin–orbit coupling, so its gap with that may be too wide.", "Without a U, the gap in r²SCAN of a compound with moments on an open d shell can be several times too narrow.", "By the formula's charges, its Ir has four 5d electrons, and in an octahedron spin–orbit coupling usually leaves such an ion with no moment (J = 0). So the real crystal may well have no moments on Ir, and no order of them. In our tests K₂OsBr₆ and Ba₂YIrO₆ kept their moments even with the coupling, though both are really non-magnetic (Warzanowski et al., doi:10.1103/PhysRevB.108.125120, 2023; and Hammerath et al., arXiv:1707.06027, 2017)."]}, "run_times": {"this_property": ["Our DFT code, r²SCAN single point with Bader charges (88 atoms, 32 k-points, spin-polarised): 2.8 min on 16 vCPUs (AMD EPYC)."]}}